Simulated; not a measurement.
{"formula": "VPd6Hg", "space_group": "P4/mmm", "property": "plasma frequency and Fermi velocity", "method": {"name": "r²SCAN", "program": "The DFT code and BoltzTraP2 26.3.1", "known_error": "In our tests on 28 metals, its plasma frequencies missed the measured ones by 13% in the median and were mostly too high, most of all in the magnets Fe and FeSn, at 1.7 and 2.6 times the measured."}, "notes": ["BoltzTraP2 interpolated the bands from 3919 irreducible k-points. The sums over the Fermi surface are at 300 K, without spin–orbit coupling. The plasma frequency is Drude's, unscreened. All electrons are taken to have one mean free path λ, which isn't calculated. Correlations that make electrons heavier are left out.", "These are the figures of the magnetic order that is given, and can change much with that order.", "The remaining notes are on the crystal's structure and ground state.", "r²SCAN can give a metal moments that are too large, or that the real one lacks, and can choose the wrong order."], "values": {"plasma_frequency_eV": 3.25, "rms_fermi_velocity_1e5_m_per_s": 3.06, "resistivity_times_mean_free_path_1e-16_ohm_m2": 16.5, "lowest_plasma_frequency_eV": 2.33, "highest_plasma_frequency_eV": 3.63, "resistivity_times_mean_free_path_along_best_axis_1e-16_ohm_m2": 14.1, "resistivity_times_mean_free_path_along_worst_axis_1e-16_ohm_m2": 25.1}, "structure": {"cell": {"a": 3.927, "c": 7.93}, "sites": [["V", "1a", 0, 0, 0], ["Pd", "1c", 0.5, 0.5, 0], ["Pd", "1d", 0.5, 0.5, 0.5], ["Pd", "4i", 0, 0.5, 0.2334], ["Hg", "1b", 0, 0, 0.5]], "relaxed_in": "r²SCAN", "starting_structure": "a calculated one from the Alexandria database"}, "ground_state": {"method": "r²SCAN", "program": "dft", "energy_above_hull_meV_per_atom": 0, "magnetic_order": "antiferromagnetic"}, "notes_on_the_results": {"notes": ["The plasma frequency is 3.63 eV in the ab plane and 2.33 along c, with a root mean square of 3.25. On their own k-mesh, these sums have 0.66 states per eV and atom at the Fermi level.", "The resistivity times λ is 14.1 × 10⁻¹⁶ Ω m² in the ab plane and 25.1 along c, with a harmonic mean of 16.5."]}, "run_times": {"this_property": ["r²SCAN single point with band energies, 33 runs (16 atoms, 392 k-points, spin-polarised): from 38 s (bands at 38 k-points) to 4.3 min (bands at 278 k-points) on 16 vCPUs, summing to 55 min.", "BoltzTraP2, band interpolation and Boltzmann transport, 5 runs (16 atoms): from 6 s (28 bands, 38 irreducible k-points) to 21 s (30 bands, 1,391 irreducible k-points) on 4 vCPUs (AMD EPYC), summing to 49 s.", "BoltzTraP2, band interpolation and Boltzmann transport (16 atoms, 30 bands, 3,919 irreducible k-points): 85 s on 32 vCPUs (AMD EPYC).", "Together these used 16 vCPU-hours."]}}